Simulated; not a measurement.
{"formula": "Sr3Al3NbSi2O14", "space_group": "P321", "property": "large polarons", "method": {"name": "r²SCAN, by Fröhlich's model and Feynman's solution of it, from the band masses, the Born charges and the vibrations at Γ", "program": "dft", "known_error": "In our tests on six simple semiconductors and halides, the electrons' coupling lay within 20% of the value that follows from measurements in five (listed by Devreese, arXiv:cond-mat/0004497) and was half of it in CuCl (whose measured phonon we took from memory), and holes, edges of d or f bands and compounds of Pb, Bi or Po weren't tested."}, "notes": ["Masses are in electron masses, at the polar phonons' energy from each band edge, and α is the Fröhlich coupling. The model leaves out short-range forces, which can trap a carrier whatever its α.", "Here k is in the reciprocal vectors of the cell that is given.", "The remaining notes are on the crystal's structure and ground state.", "In a wide-gap oxide of Ti, V, Nb, Ta, Mo or W, the gap in r²SCAN is typically 0 to 15% below the measured edge of absorption, by our tests."], "values": {"electron_frohlich_coupling": null, "electron_polaron_binding_meV": null, "electron_polaron_mass_m_e": null, "hole_frohlich_coupling": null, "hole_polaron_binding_meV": null, "hole_polaron_mass_m_e": null, "mean_longitudinal_polar_phonon_meV": 61}, "structure": {"cell": {"a": 8.229, "c": 5.009}, "sites": [["Sr", "3e", 0.426, 0, 0], ["Al", "3f", 0.7421, 0, 0.5], ["Nb", "1a", 0, 0, 0], ["Si", "2d", "1/3", "2/3", 0.4708], ["O", "2d", "1/3", "2/3", 0.7897], ["O", "6g", 0.1026, 0.2231, 0.7632], ["O", "6g", 0.1649, 0.6938, 0.3412]], "relaxed_in": "r²SCAN", "starting_structure": "a calculated one from the Materials Cloud three-dimensional crystals database, as copied in the data set Massive Atomic Diversity"}, "ground_state": {"method": "r²SCAN", "program": "dft", "energy_above_hull_meV_per_atom": 0, "magnetic_order": "none"}, "notes_on_the_results": {"notes": ["ε∞ is 3.11 and ε₀ is 11.3, and 1/ε∞ − 1/ε₀, as a mean over directions, is 0.233. The longitudinal polar modes that screen most lie between 25 and 126 meV. One mean stands for them only roughly.", "Electrons, at Γ: the conductivity mass is 2.7, and α uses ⟨√m⟩² = 4.9. Summed over the polar modes, α is 8.06, and with a mean phonon of 62 meV the length √(ħ/2mω) is 3.5 Å. The polaron is bound by 609 meV, and its mass is 690. With the band's anisotropy, the coupling is taken to add to the polaron's mass as α = 11.77 would in a round band. By direction and band, the masses run from about 1.2 to 21 or more, so one mass stands for them only roughly. The polaron's binding and mass are unsure, since so strongly coupled a carrier may well trap itself and hop, which a large polaron's model doesn't describe. None of these numbers for the electrons counts as a value, since in r²SCAN another valley at L, or a flat stretch of the band, lies within 0.05 eV of their edge, and the model leaves that out.", "Holes, at K: the conductivity mass is 3.2, and α uses ⟨√m⟩² = 5.6. Summed over the polar modes, α is 8.55, and with a mean phonon of 62 meV the length √(ħ/2mω) is 3.3 Å. The polaron is bound by 664 meV, and its mass is 2200. With the band's anisotropy, the coupling is taken to add to the polaron's mass as α = 14.52 would in a round band. By direction and band, the masses run from about 1.1 to 24 or more, so one mass stands for them only roughly. The polaron's binding and mass are unsure, since so strongly coupled a carrier may well trap itself and hop, which a large polaron's model doesn't describe. None of these numbers for the holes counts as a value, since in r²SCAN another valley at a point near k = (0, 0, 0.34), or a flat stretch of the band, lies within 0.05 eV of their edge, and the model leaves that out."]}, "run_times": {"this_property": ["r²SCAN DFPT Γ-point phonons, permittivity and Born charges with their ground state (23 atoms, 36 k-points, 36-point k-mesh for the density and further k-points of its own for the field's response): 47 s on 16 vCPUs (AMD EPYC).", "r²SCAN single point with band energies, 3 runs (23 atoms, 36 k-points): from 10 s (bands at 30 k-points) to 15 s (bands at 71 k-points) on 16 vCPUs (AMD EPYC), summing to 38 s.", "r²SCAN single point with band energies, 5 runs (23 atoms, 36 k-points): from 13 s (bands at 1 k-point) to 25 s (bands at 22 k-points) on 4 vCPUs (AMD EPYC), summing to 99 s.", "Together these used 29 vCPU-minutes."]}}